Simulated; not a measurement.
{"material": "Zr₂Rh on diamond(110)", "family": "contacts to diamond", "design": {"semiconductor": "diamond", "face": "(110)", "contact": "Zr2Rh", "termination": null}, "name": "Zr₂Rh on diamond(110)", "semiconductor": "diamond", "semiconductor_face": "(110)", "contact": "Zr2Rh", "contact_structure": "relaxed from COD 1524522", "contact_space_group": "I4/mcm", "spin": "none, so any magnetic order is left out", "terminating_element": null, "segregated_element": null, "method": "Periodic cells of alternating semiconductor and contact, each with two interfaces and its own orientation of the contact, which takes the strain. The learned potential PET-MAD chose each cell's endings and arrangement. Our DFT code then relaxed all but the semiconductor's middle in r²SCAN (PAW, 480 eV). A barrier joins r²SCAN's Fermi level to the bulk's HSE06 band edges through the electrostatic potential in that middle, with spin–orbit coupling in the valence edge. It and the interface energy are means of the cell's two interfaces. The interface energy is against the bulk semiconductor and the strained contact, whose strain energy is the learned potential's, at the chemical potentials given, which are in the middle of any range that is left free, and against the pure element for any added atoms. That with no reservoir has each cell at the potentials that favour it least, of those that the two crystals allow. A relaxation has settled once its forces are under 0.12 eV/Å and the next step promises under 0.03 eV, or once they are under 0.35 eV/Å and two steps have gained under 0.03 eV.", "check_against_measurements": {"summary": "This method failed its comparison with measurements on such contacts. Against published hole barriers of 38 contacts on bare or terminated diamond, it was 0.62 eV off (root mean square), and 0.31 eV too high on average. The difference between two contacts or terminations was 0.66 eV off, which ties with the 0.67 eV of predicting none. Compounds and interface energies are unchecked. That comparison came before terminated faces were made to keep their order, and a rerun of most of those cases was no better. The calculated gap is 5.30 eV, against a measured 5.47 (as quoted by Baumann and Nemanich, Journal of Applied Physics 83, 2072, 1998). So these values are this method's, and aren't known to be a real contact's.", "properties": {}}, "notes": ["every interface is clean and at 0 K; the search lets the outer 3 to 4 Å of each crystal mix, which for a reactive metal can take up most or all of the contact, as that may be only 11 Å thick", "the search is short and can miss the lowest arrangement, and the barriers have no image lowering or band bending", "the k-mesh is shifted to leave out the zone's centre, so states at a band's very edge aren't sampled; a negative barrier means that the Fermi level lies in the band, and its size is rough", "VASP supplied the band edges' small steps from the k-mesh to the true extrema, and the spin–orbit shift"], "electron_barrier_eV": 4.29, "hole_barrier_eV": 1.01, "hse06_band_gap_eV": 5.3, "interface_energy_J_per_m2": 3.2, "interface_energy_with_no_reservoir_J_per_m2": 3.4, "values_are": "means over the cells", "cells_without_a_result": 0, "barrier_standard_error_eV": 0.1, "barrier_standard_error_is": "from the 0.14 eV by which such a contact's cells usually scatter", "chemical_potentials_against_the_elements_eV": {"C": 0.0, "Zr": -0.44, "Rh": -0.89}, "cells": [{"contact_face": "(101)", "contact_strains_percent": [3.2, -6.8], "area_angstrom2": 53.8, "formula": "C145Rh14Zr24", "electron_barrier_eV": 4.36, "hole_barrier_eV": 0.94, "interface_energy_J_per_m2": 3.2, "k_mesh": [6, 4, 1], "largest_force_eV_per_angstrom": 0.241, "relaxation_settled": true, "thickest_mixed_layer_angstrom": 0.1, "contact_atoms": 38, "contact_atoms_over_3.6_angstrom_from_the_semiconductors": 23, "structure_from_the_learned_potential": {"lattice_angstrom": [[-5.035, 0.0, 0.0], [-2.518, -10.682, 0.0], [0.302, 5.067, 29.165]], "species": ["Zr", "Zr", "Rh", "Rh", "Zr", "Zr", "Rh", "Zr", "Zr", "Zr", "Zr", "Rh", "Rh", "C", "C", "C", "C", "C", "C", "C", "C", "C", "C", "C", "C", "C", "C", "C", "C", "C", "C", "C", "C", "C", "C", "C", "C", "C", "C", "C", "C", "C", "C", "C", "C", "C", "C", "C", "C", "C", "C", "C", "C", "C", "C", "C", "C", "C", "C", "C", "C", "C", "C", "C", "C", "C", "C", "C", "C", "C", "C", "C", "C", "C", "C", "C", "C", "C", "C", "C", "C", "C", "C", "C", "C", "C", "C", "C", "C", "C", "C", "C", "C", "C", "C", "C", "C", "C", "C", "C", "C", "C", "C", "C", "C", "C", "C", "C", "C", "C", "C", "C", "C", "C", "C", "C", "C", "C", "C", "C", "C", "C", "C", "C", "C", "C", "C", "C", "C", "C", "C", "C", "C", "C", "C", "C", "C", "C", "C", "C", "C", "C", "C", "C", "C", "C", "C", "C", "C", "C", "C", "C", "C", "C", "C", "C", "C", "Rh", "C", "Zr", "Zr", "Zr", "Zr", "Rh", "Rh", "Zr", "Zr", "Rh", "Rh", "Zr", "Zr", "Zr", "Zr", "Rh", "Rh", "Zr", "Zr", "Zr", "Zr", "Rh", "Rh", "Zr", "Zr"], "cartesian_positions_angstrom": [[-7.046, -9.229, -11.927], [-5.849, -3.783, -11.525], [-3.354, -3.108, -11.241], [-4.621, -8.446, -11.149], [-2.169, -0.54, -10.918], [-3.095, -6.035, -10.925], [-4.714, -4.285, -9.151], [-4.842, -1.434, -9.001], [-2.644, -9.086, -8.964], [-5.227, -7.025, -8.817], [-2.285, -3.14, -8.636], [-5.056, -10.146, -8.542], [-2.679, -6.252, -8.412], [-5.053, -4.555, -6.976], [-1.231, -1.736, -6.974], [-3.74, -1.747, -6.955], [-2.498, -0.88, -6.942], [-6.28, -8.834, -6.925], [-5.01, -0.9, -6.893], [-2.529, -7.992, -6.908], [-3.806, -8.846, -6.899], [-1.287, -5.354, -6.865], [-2.525, -4.518, -6.853], [-5.041, -7.995, -6.845], [-3.779, -5.331, -6.83], [-5.041, -3.558, -5.728], [-3.773, -2.679, -5.707], [-1.252, -2.675, -5.701], [-7.546, -10.668, -5.683], [-6.294, -9.785, -5.683], [-5.029, -10.658, -5.677], [-3.768, -9.791, -5.675], [-2.515, -3.548, -5.657], [-2.526, -7.121, -5.63], [-6.302, -6.253, -5.64], [-3.784, -6.254, -5.628], [-5.041, -7.113, -5.619], [-1.252, -1.775, -4.429], [-2.516, -0.887, -4.425], [-5.034, -4.446, -4.425], [-3.776, -1.782, -4.423], [-5.029, -0.886, -4.412], [-6.296, -8.903, -4.4], [-3.775, -5.335, -4.395], [-1.26, -5.331, -4.402], [-2.519, -8.018, -4.394], [-2.515, -4.442, -4.399], [-3.775, -8.901, -4.403], [-5.036, -8.01, -4.384], [0.0, 0.0, -3.147], [-1.259, -2.67, -3.147], [-2.518, -7.121, -3.147], [-3.777, -9.792, -3.147], [-2.518, 0.0, -3.147], [-3.777, -2.67, -3.147], [-5.036, -7.121, -3.147], [-6.294, -9.792, -3.147], [-5.036, -3.561, -3.147], [-6.294, -6.231, -3.147], [-2.518, -3.561, -3.147], [-3.777, -6.231, -3.147], [-6.294, -8.902, -1.888], [-5.036, -0.89, -1.888], [-1.259, -5.341, -1.888], [-2.518, -8.011, -1.888], [-3.777, -8.902, -1.888], [-2.518, -0.89, -1.888], [-3.777, -5.341, -1.888], [-5.036, -8.011, -1.888], [-3.777, -1.78, -1.888], [-5.036, -4.451, -1.888], [-1.259, -1.78, -1.888], [-2.518, -4.451, -1.888], [-5.036, -7.121, -0.629], [-6.294, -9.792, -0.629], [-5.036, -3.561, -0.629], [-6.294, -6.231, -0.629], [-2.518, -7.121, -0.629], [-3.777, -9.792, -0.629], [-2.518, -3.561, -0.629], [-3.777, -6.231, -0.629], [-2.518, 0.0, -0.629], [-3.777, -2.67, -0.629], [0.0, 0.0, -0.629], [-1.259, -2.67, -0.629], [-3.777, -5.341, 0.629], [-5.036, -8.011, 0.629], [-3.777, -1.78, 0.629], [-5.036, -4.451, 0.629], [-6.294, -5.341, 0.629], [-2.518, -8.011, 0.629], [-1.259, -1.78, 0.629], [-2.518, -4.451, 0.629], [-3.777, -8.902, 0.629], [-2.518, -0.89, 0.629], [-6.294, -8.902, 0.629], [-5.036, -0.89, 0.629], [-2.518, -3.561, 1.888], [-3.777, -6.231, 1.888], [-2.518, 0.0, 1.888], [-3.777, -2.67, 1.888], [-5.036, -3.561, 1.888], [-6.294, -6.231, 1.888], [0.0, 0.0, 1.888], [-1.259, -2.67, 1.888], [-2.518, -7.121, 1.888], [-3.777, -9.792, 1.888], [-5.036, -7.121, 1.888], [-6.294, -9.792, 1.888], [-1.259, -1.78, 3.147], [-2.518, -4.451, 3.147], [-3.777, -8.902, 3.147], [-2.518, -0.89, 3.147], [-3.777, -1.78, 3.147], [-5.036, -4.451, 3.147], [-6.294, -8.902, 3.147], [-5.036, -0.89, 3.147], [-1.259, -5.341, 3.147], [-2.518, -8.011, 3.147], [-3.777, -5.341, 3.147], [-5.036, -8.011, 3.147], [-2.521, -3.556, 4.392], [-3.782, -6.224, 4.395], [-2.519, -7.117, 4.409], [-3.783, -2.666, 4.404], [-5.043, -7.115, 4.403], [-3.784, -9.793, 4.398], [-6.3, -6.224, 4.42], [-7.562, -10.686, 4.409], [-5.04, -10.692, 4.418], [-5.05, -3.55, 4.426], [-6.299, -9.797, 4.426], [-1.269, -2.665, 4.432], [-3.781, -5.307, 5.629], [-2.513, -4.44, 5.637], [-3.78, -8.896, 5.642], [-3.781, -1.784, 5.663], [-2.526, -8.023, 5.662], [-5.038, -8.016, 5.665], [-5.041, -0.898, 5.68], [-1.261, -5.332, 5.684], [-2.515, -0.903, 5.693], [-5.049, -4.452, 5.702], [-6.295, -8.886, 5.718], [-1.261, -1.772, 5.718], [-3.774, -6.211, 6.852], [-2.542, -7.067, 6.86], [-3.77, -9.796, 6.865], [-2.537, -3.553, 6.855], [-4.996, -7.072, 6.863], [-3.774, -2.708, 6.899], [-7.544, -10.67, 6.93], [-5.05, -10.663, 6.935], [-6.305, -6.278, 6.925], [-5.024, -3.538, 6.951], [-6.298, -9.841, 6.964], [-1.277, -2.721, 7.034], [-3.6, -8.055, 8.406], [-1.314, -2.19, 8.513], [-2.945, -4.914, 8.582], [-3.861, -1.443, 8.76], [-3.802, -10.598, 8.912], [-5.647, -6.724, 9.116], [-5.28, -4.038, 9.141], [-6.274, -9.31, 9.215], [-1.565, -2.46, 10.809], [-2.992, -7.839, 10.92], [-1.638, -5.314, 11.244], [-2.687, -10.708, 11.362], [-4.145, -4.624, 11.588], [-5.275, -10.043, 11.68], [-5.449, -7.197, 13.101], [-4.133, -1.894, 13.131], [-1.614, -1.14, 13.528], [-2.927, -6.474, 13.463], [-2.889, -9.311, 13.818], [-1.639, -3.976, 13.759], [-5.444, -10.107, 15.43], [-4.235, -4.819, 15.319], [-2.948, -2.291, 15.714], [-4.221, -7.672, 15.663], [-0.38, -1.534, 16.044], [-1.716, -6.92, 16.051]]}, "structure_relaxed_in_r2scan": {"lattice_angstrom": [[-5.035, 0.0, 0.0], [-2.518, -10.682, 0.0], [0.174, 5.051, 29.124]], "species": ["Zr", "Zr", "Rh", "Rh", "Zr", "Zr", "Rh", "Zr", "Zr", "Zr", "Zr", "Rh", "Rh", "C", "C", "C", "C", "C", "C", "C", "C", "C", "C", "C", "C", "C", "C", "C", "C", "C", "C", "C", "C", "C", "C", "C", "C", "C", "C", "C", "C", "C", "C", "C", "C", "C", "C", "C", "C", "C", "C", "C", "C", "C", "C", "C", "C", "C", "C", "C", "C", "C", "C", "C", "C", "C", "C", "C", "C", "C", "C", "C", "C", "C", "C", "C", "C", "C", "C", "C", "C", "C", "C", "C", "C", "C", "C", "C", "C", "C", "C", "C", "C", "C", "C", "C", "C", "C", "C", "C", "C", "C", "C", "C", "C", "C", "C", "C", "C", "C", "C", "C", "C", "C", "C", "C", "C", "C", "C", "C", "C", "C", "C", "C", "C", "C", "C", "C", "C", "C", "C", "C", "C", "C", "C", "C", "C", "C", "C", "C", "C", "C", "C", "C", "C", "C", "C", "C", "C", "C", "C", "C", "C", "C", "C", "C", "C", "Rh", "C", "Zr", "Zr", "Zr", "Zr", "Rh", "Rh", "Zr", "Zr", "Rh", "Rh", "Zr", "Zr", "Zr", "Zr", "Rh", "Rh", "Zr", "Zr", "Zr", "Zr", "Rh", "Rh", "Zr", "Zr"], "cartesian_positions_angstrom": [[-6.951, -9.028, -11.779], [-5.765, -3.69, -11.579], [-3.264, -2.924, -11.214], [-4.489, -8.242, -11.081], [-2.139, -0.446, -10.93], [-3.134, -5.811, -10.97], [-4.695, -4.176, -9.151], [-4.848, -1.472, -9.07], [-2.684, -9.231, -8.822], [-5.335, -6.877, -8.848], [-2.27, -3.171, -8.578], [-5.104, -10.126, -8.522], [-2.797, -6.414, -8.44], [-5.053, -4.571, -6.964], [-1.241, -1.71, -6.971], [-3.747, -1.723, -6.949], [-2.507, -0.857, -6.939], [-6.28, -8.854, -6.906], [-5.022, -0.87, -6.928], [-2.536, -8.013, -6.888], [-3.82, -8.862, -6.874], [-1.293, -5.342, -6.849], [-2.53, -4.505, -6.824], [-5.046, -7.986, -6.876], [-3.769, -5.338, -6.842], [-5.034, -3.547, -5.732], [-3.777, -2.665, -5.715], [-1.25, -2.666, -5.713], [-7.554, -10.657, -5.687], [-6.298, -9.79, -5.675], [-5.034, -10.663, -5.669], [-3.783, -9.787, -5.668], [-2.517, -3.532, -5.659], [-2.528, -7.128, -5.637], [-6.306, -6.264, -5.644], [-3.789, -6.255, -5.636], [-5.046, -7.12, -5.63], [-1.254, -1.774, -4.424], [-2.521, -0.892, -4.419], [-5.04, -4.449, -4.429], [-3.783, -1.777, -4.418], [-5.035, -0.888, -4.42], [-6.297, -8.902, -4.401], [-3.777, -5.332, -4.399], [-1.264, -5.334, -4.402], [-2.521, -8.024, -4.393], [-2.516, -4.438, -4.4], [-3.776, -8.907, -4.394], [-5.037, -8.02, -4.39], [0.0, 0.0, -3.147], [-1.259, -2.67, -3.147], [-2.518, -7.121, -3.147], [-3.777, -9.792, -3.147], [-2.518, 0.0, -3.147], [-3.777, -2.67, -3.147], [-5.036, -7.121, -3.147], [-6.294, -9.792, -3.147], [-5.036, -3.561, -3.147], [-6.294, -6.231, -3.147], [-2.518, -3.561, -3.147], [-3.777, -6.231, -3.147], [-6.294, -8.902, -1.888], [-5.036, -0.89, -1.888], [-1.259, -5.341, -1.888], [-2.518, -8.011, -1.888], [-3.777, -8.902, -1.888], [-2.518, -0.89, -1.888], [-3.777, -5.341, -1.888], [-5.036, -8.011, -1.888], [-3.777, -1.78, -1.888], [-5.036, -4.451, -1.888], [-1.259, -1.78, -1.888], [-2.518, -4.451, -1.888], [-5.036, -7.121, -0.629], [-6.294, -9.792, -0.629], [-5.036, -3.561, -0.629], [-6.294, -6.231, -0.629], [-2.518, -7.121, -0.629], [-3.777, -9.792, -0.629], [-2.518, -3.561, -0.629], [-3.777, -6.231, -0.629], [-2.518, 0.0, -0.629], [-3.777, -2.67, -0.629], [0.0, 0.0, -0.629], [-1.259, -2.67, -0.629], [-3.777, -5.341, 0.629], [-5.036, -8.011, 0.629], [-3.777, -1.78, 0.629], [-5.036, -4.451, 0.629], [-6.294, -5.341, 0.629], [-2.518, -8.011, 0.629], [-1.259, -1.78, 0.629], [-2.518, -4.451, 0.629], [-3.777, -8.902, 0.629], [-2.518, -0.89, 0.629], [-6.294, -8.902, 0.629], [-5.036, -0.89, 0.629], [-2.518, -3.561, 1.888], [-3.777, -6.231, 1.888], [-2.518, 0.0, 1.888], [-3.777, -2.67, 1.888], [-5.036, -3.561, 1.888], [-6.294, -6.231, 1.888], [0.0, 0.0, 1.888], [-1.259, -2.67, 1.888], [-2.518, -7.121, 1.888], [-3.777, -9.792, 1.888], [-5.036, -7.121, 1.888], [-6.294, -9.792, 1.888], [-1.259, -1.78, 3.147], [-2.518, -4.451, 3.147], [-3.777, -8.902, 3.147], [-2.518, -0.89, 3.147], [-3.777, -1.78, 3.147], [-5.036, -4.451, 3.147], [-6.294, -8.902, 3.147], [-5.036, -0.89, 3.147], [-1.259, -5.341, 3.147], [-2.518, -8.011, 3.147], [-3.777, -5.341, 3.147], [-5.036, -8.011, 3.147], [-2.512, -3.555, 4.382], [-3.789, -6.233, 4.403], [-2.523, -7.116, 4.397], [-3.773, -2.666, 4.405], [-5.046, -7.122, 4.404], [-3.776, -9.796, 4.404], [-6.298, -6.232, 4.411], [-7.554, -10.684, 4.409], [-5.031, -10.686, 4.412], [-5.032, -3.552, 4.416], [-6.291, -9.801, 4.426], [-1.255, -2.669, 4.423], [-3.779, -5.299, 5.639], [-2.52, -4.439, 5.625], [-3.773, -8.894, 5.652], [-3.776, -1.775, 5.66], [-2.52, -8.021, 5.661], [-5.036, -8.024, 5.682], [-5.034, -0.909, 5.688], [-1.265, -5.326, 5.674], [-2.518, -0.903, 5.693], [-5.041, -4.457, 5.698], [-6.297, -8.884, 5.706], [-1.261, -1.77, 5.702], [-3.775, -6.214, 6.86], [-2.548, -7.064, 6.83], [-3.762, -9.811, 6.852], [-2.534, -3.554, 6.816], [-5.005, -7.057, 6.848], [-3.773, -2.7, 6.899], [-7.536, -10.671, 6.909], [-5.049, -10.664, 6.917], [-6.325, -6.262, 6.922], [-5.018, -3.524, 6.924], [-6.29, -9.84, 6.942], [-1.285, -2.726, 7.007], [-3.589, -8.013, 8.381], [-1.373, -2.212, 8.505], [-2.886, -4.735, 8.625], [-3.846, -1.402, 8.775], [-3.793, -10.523, 8.915], [-5.592, -6.655, 9.12], [-5.318, -4.063, 9.086], [-6.273, -9.196, 9.151], [-1.572, -2.323, 10.772], [-2.934, -7.77, 10.941], [-1.681, -5.263, 11.23], [-2.66, -10.638, 11.324], [-4.182, -4.428, 11.592], [-5.299, -9.864, 11.657], [-5.468, -7.066, 13.077], [-4.138, -1.757, 13.068], [-1.618, -0.942, 13.523], [-2.977, -6.292, 13.476], [-2.916, -9.133, 13.791], [-1.675, -3.791, 13.716], [-5.489, -9.98, 15.384], [-4.296, -4.64, 15.344], [-2.934, -2.181, 15.681], [-4.293, -7.493, 15.661], [-0.402, -1.385, 16.022], [-1.802, -6.726, 16.054]]}}, {"contact_face": "(101)", "contact_strains_percent": [1.3, -5.0], "area_angstrom2": 53.8, "formula": "C181Rh13Zr24", "electron_barrier_eV": 4.23, "hole_barrier_eV": 1.07, "interface_energy_J_per_m2": 3.2, "k_mesh": [4, 4, 1], "largest_force_eV_per_angstrom": 0.257, "relaxation_settled": true, "thickest_mixed_layer_angstrom": 0.2, "contact_atoms": 37, "contact_atoms_over_3.6_angstrom_from_the_semiconductors": 23, "structure_from_the_learned_potential": {"lattice_angstrom": [[5.035, 3.561, 0.0], [-5.035, 7.121, 0.0], [1.885, -2.857, 32.689]], "species": ["Zr", "Zr", "Rh", "Rh", "Zr", "Zr", "Zr", "Rh", "Zr", "Zr", "Zr", "Rh", "C", "C", "C", "C", "C", "C", "C", "C", "C", "C", "C", "C", "C", "C", "C", "C", "C", "C", "C", "C", "C", "C", "C", "C", "C", "C", "C", "C", "C", "C", "C", "C", "C", "C", "C", "C", "C", "C", "C", "C", "C", "C", "C", "C", "C", "C", "C", "C", "C", "C", "C", "C", "C", "C", "C", "C", "C", "C", "C", "C", "C", "C", "C", "C", "C", "C", "C", "C", "C", "C", "C", "C", "C", "C", "C", "C", "C", "C", "C", "C", "C", "C", "C", "C", "C", "C", "C", "C", "C", "C", "C", "C", "C", "C", "C", "C", "C", "C", "C", "C", "C", "C", "C", "C", "C", "C", "C", "C", "C", "C", "C", "C", "C", "C", "C", "C", "C", "C", "C", "C", "C", "C", "C", "C", "C", "C", "C", "C", "C", "C", "C", "C", "C", "C", "C", "C", "C", "C", "C", "C", "C", "C", "C", "C", "C", "C", "C", "C", "C", "C", "C", "C", "C", "C", "C", "C", "C", "C", "C", "C", "C", "C", "C", "C", "C", "C", "C", "C", "C", "C", "C", "C", "C", "C", "C", "C", "C", "C", "C", "C", "Rh", "C", "Zr", "Zr", "Zr", "Zr", "Rh", "Rh", "Zr", "Zr", "Rh", "Rh", "Zr", "Zr", "Zr", "Zr", "Rh", "Rh", "Zr", "Zr", "Zr", "Zr", "Rh", "Rh", "Zr", "Zr"], "cartesian_positions_angstrom": [[0.965, 0.706, -13.888], [0.834, 6.04, -13.861], [0.171, 3.42, -13.619], [0.049, 8.668, -13.443], [2.901, 3.117, -13.287], [-2.263, 4.973, -13.194], [3.486, 5.637, -11.602], [1.347, 2.282, -11.331], [-1.368, 7.452, -11.281], [-4.391, 6.67, -11.231], [0.156, 4.695, -11.166], [1.497, 7.459, -11.14], [-1.24, 5.451, -9.465], [-2.536, 6.246, -9.462], [0.008, 2.622, -9.461], [-1.254, 8.893, -9.438], [-1.256, 1.809, -9.434], [2.496, 6.22, -9.432], [-3.76, 5.35, -9.416], [0.013, 6.249, -9.398], [1.268, 5.384, -9.399], [2.497, 2.538, -9.395], [1.246, 1.786, -9.344], [-0.019, 9.724, -9.315], [-1.262, 4.469, -8.23], [2.518, 3.571, -8.235], [-0.004, 3.594, -8.229], [3.767, 4.438, -8.214], [-2.508, 3.582, -8.202], [1.266, 4.441, -8.198], [0.004, 7.152, -8.18], [1.273, 8.008, -8.182], [-2.519, 7.123, -8.181], [-3.784, 7.962, -8.172], [-1.266, 8.002, -8.166], [5.027, 3.552, -8.15], [-0.006, 2.67, -6.951], [-1.257, 5.344, -6.94], [2.522, 6.226, -6.936], [2.507, 2.662, -6.942], [3.774, 5.336, -6.943], [1.248, 1.776, -6.925], [0.005, 6.232, -6.923], [1.259, 5.334, -6.929], [-2.514, 6.233, -6.924], [-3.767, 5.345, -6.922], [-1.264, 8.904, -6.916], [-0.004, 9.792, -6.9], [-1.259, 4.454, -5.674], [-0.003, 3.566, -5.682], [-2.514, 3.557, -5.672], [2.516, 3.56, -5.679], [1.265, 8.01, -5.67], [1.258, 0.887, -5.658], [3.772, 4.452, -5.67], [-2.515, 7.122, -5.66], [1.261, 4.448, -5.668], [0.003, 7.127, -5.662], [-1.261, 8.013, -5.661], [-0.004, 10.684, -5.656], [2.517, 6.231, -4.405], [-0.002, 2.678, -4.413], [2.512, 2.675, -4.41], [-1.264, 5.341, -4.406], [-3.783, 5.335, -4.405], [-2.527, 6.232, -4.402], [1.255, 1.782, -4.403], [-1.259, 1.781, -4.407], [-0.006, 6.233, -4.407], [1.254, 5.341, -4.406], [-1.264, 8.903, -4.401], [-0.004, 9.796, -4.399], [-2.518, 7.121, -3.147], [1.259, 8.011, -3.147], [2.518, 3.561, -3.147], [-3.777, 8.011, -3.147], [0.0, 3.561, -3.147], [3.777, 4.451, -3.147], [0.0, 7.121, -3.147], [-1.259, 4.451, -3.147], [0.0, 0.0, -3.147], [-1.259, 8.011, -3.147], [-2.518, 3.561, -3.147], [1.259, 4.451, -3.147], [-1.259, 8.902, -1.888], [-2.518, 6.231, -1.888], [3.777, 5.341, -1.888], [2.518, 2.67, -1.888], [1.259, 5.341, -1.888], [0.0, 2.67, -1.888], [-3.777, 5.341, -1.888], [0.0, 6.231, -1.888], [1.259, 1.78, -1.888], [0.0, 9.792, -1.888], [-1.259, 5.341, -1.888], [2.518, 6.231, -1.888], [0.0, 0.0, -0.629], [-1.259, 8.011, -0.629], [0.0, 3.561, -0.629], [3.777, 4.451, -0.629], [-2.518, 3.561, -0.629], [1.259, 4.451, -0.629], [-2.518, 7.121, -0.629], [1.259, 8.011, -0.629], [2.518, 3.561, -0.629], [1.259, 0.89, -0.629], [0.0, 7.121, -0.629], [-1.259, 4.451, -0.629], [1.259, 1.78, 0.629], [0.0, 9.792, 0.629], [1.259, 5.341, 0.629], [0.0, 2.67, 0.629], [-1.259, 5.341, 0.629], [2.518, 6.231, 0.629], [-1.259, 8.902, 0.629], [-2.518, 6.231, 0.629], [-1.259, 1.78, 0.629], [2.518, 2.67, 0.629], [-3.777, 5.341, 0.629], [0.0, 6.231, 0.629], [2.518, 3.561, 1.888], [1.259, 0.89, 1.888], [-2.518, 3.561, 1.888], [1.259, 4.451, 1.888], [0.0, 7.121, 1.888], [-1.259, 4.451, 1.888], [0.0, 0.0, 1.888], [-1.259, 8.011, 1.888], [0.0, 3.561, 1.888], [3.777, 4.451, 1.888], [-2.518, 7.121, 1.888], [1.259, 8.011, 1.888], [-1.259, 1.78, 3.147], [2.518, 2.67, 3.147], [-1.259, 5.341, 3.147], [2.518, 6.231, 3.147], [-3.777, 5.341, 3.147], [0.0, 6.231, 3.147], [1.259, 1.78, 3.147], [0.0, 9.792, 3.147], [1.259, 5.341, 3.147], [0.0, 2.67, 3.147], [-1.259, 8.902, 3.147], [-2.518, 6.231, 3.147], [2.514, 3.557, 4.4], [-1.256, 8.006, 4.392], [1.257, 4.449, 4.392], [-2.521, 7.125, 4.399], [-3.783, 8.007, 4.393], [-0.008, 0.001, 4.403], [0.003, 7.122, 4.4], [-0.002, 3.561, 4.4], [2.521, 7.124, 4.403], [-1.257, 4.449, 4.403], [3.766, 4.449, 4.41], [1.261, 8.009, 4.423], [-1.253, 8.899, 5.638], [2.518, 2.662, 5.648], [1.252, 5.334, 5.651], [1.249, 1.778, 5.646], [-0.016, 2.665, 5.652], [0.001, 6.227, 5.649], [0.0, 9.792, 5.664], [-1.266, 5.341, 5.672], [2.5, 6.23, 5.662], [-2.513, 6.233, 5.67], [-1.274, 1.788, 5.679], [-3.771, 5.353, 5.696], [-3.776, 7.987, 6.886], [1.259, 4.43, 6.901], [-1.253, 7.999, 6.898], [2.518, 3.573, 6.913], [-0.004, 3.563, 6.91], [0.006, 7.125, 6.922], [0.001, 0.014, 6.93], [-1.269, 4.422, 6.938], [-2.515, 7.134, 6.941], [2.5, 7.126, 6.944], [3.779, 4.445, 6.967], [1.252, 8.005, 6.974], [-1.24, 8.952, 8.048], [2.511, 2.598, 8.088], [1.262, 1.772, 8.096], [0.009, 6.183, 8.102], [1.249, 5.33, 8.131], [0.019, 2.63, 8.139], [-2.499, 6.208, 8.162], [-0.008, 9.807, 8.182], [2.488, 6.187, 8.197], [-1.247, 5.388, 8.206], [-1.27, 1.823, 8.237], [-3.782, 5.391, 8.293], [1.3, 3.565, 9.611], [1.264, 8.469, 9.803], [-1.426, 3.688, 9.954], [0.705, 0.744, 10.038], [-1.237, 9.08, 10.134], [0.67, 6.199, 10.204], [-2.121, 6.428, 10.305], [3.284, 4.756, 10.708], [1.333, 8.701, 12.067], [1.257, 3.358, 12.152], [-0.927, 5.057, 12.478], [4.227, 3.233, 12.612], [-1.75, 7.69, 12.856], [3.229, 5.989, 12.997], [0.668, 0.757, 14.459], [0.611, 6.149, 14.428], [0.076, 8.8, 14.763], [0.055, 3.503, 14.701], [2.742, 3.203, 15.026], [-2.324, 5.015, 15.077], [-1.654, 7.556, 16.538], [3.402, 5.768, 16.582], [1.116, 7.386, 16.983], [1.1, 2.066, 16.915], [0.333, 10.089, 17.355], [0.364, 4.755, 17.223]]}, "structure_relaxed_in_r2scan": {"lattice_angstrom": [[5.035, 3.561, 0.0], [-5.035, 7.121, 0.0], [2.144, -3.107, 32.686]], "species": ["Zr", "Zr", "Rh", "Rh", "Zr", "Zr", "Zr", "Rh", "Zr", "Zr", "Zr", "Rh", "C", "C", "C", "C", "C", "C", "C", "C", "C", "C", "C", "C", "C", "C", "C", "C", "C", "C", "C", "C", "C", "C", "C", "C", "C", "C", "C", "C", "C", "C", "C", "C", "C", "C", "C", "C", "C", "C", "C", "C", "C", "C", "C", "C", "C", "C", "C", "C", "C", "C", "C", "C", "C", "C", "C", "C", "C", "C", "C", "C", "C", "C", "C", "C", "C", "C", "C", "C", "C", "C", "C", "C", "C", "C", "C", "C", "C", "C", "C", "C", "C", "C", "C", "C", "C", "C", "C", "C", "C", "C", "C", "C", "C", "C", "C", "C", "C", "C", "C", "C", "C", "C", "C", "C", "C", "C", "C", "C", "C", "C", "C", "C", "C", "C", "C", "C", "C", "C", "C", "C", "C", "C", "C", "C", "C", "C", "C", "C", "C", "C", "C", "C", "C", "C", "C", "C", "C", "C", "C", "C", "C", "C", "C", "C", "C", "C", "C", "C", "C", "C", "C", "C", "C", "C", "C", "C", "C", "C", "C", "C", "C", "C", "C", "C", "C", "C", "C", "C", "C", "C", "C", "C", "C", "C", "C", "C", "C", "C", "C", "C", "Rh", "C", "Zr", "Zr", "Zr", "Zr", "Rh", "Rh", "Zr", "Zr", "Rh", "Rh", "Zr", "Zr", "Zr", "Zr", "Rh", "Rh", "Zr", "Zr", "Zr", "Zr", "Rh", "Rh", "Zr", "Zr"], "cartesian_positions_angstrom": [[0.751, 0.738, -13.962], [0.718, 6.117, -13.76], [0.182, 3.466, -13.667], [0.122, 8.751, -13.46], [2.85, 2.989, -13.356], [-2.223, 4.918, -13.224], [3.457, 5.554, -11.618], [1.287, 2.229, -11.372], [-1.302, 7.482, -11.311], [-4.296, 6.69, -11.153], [0.103, 4.647, -11.103], [1.559, 7.446, -11.157], [-1.25, 5.441, -9.433], [-2.523, 6.238, -9.451], [-0.002, 2.627, -9.444], [-1.272, 8.894, -9.423], [-1.256, 1.802, -9.429], [2.497, 6.231, -9.434], [-3.747, 5.328, -9.427], [0.005, 6.256, -9.414], [1.276, 5.404, -9.376], [2.497, 2.554, -9.366], [1.248, 1.796, -9.352], [-0.043, 9.713, -9.312], [-1.26, 4.466, -8.21], [2.507, 3.584, -8.23], [-0.003, 3.591, -8.224], [3.762, 4.442, -8.211], [-2.511, 3.589, -8.201], [1.254, 4.454, -8.198], [0.005, 7.144, -8.172], [1.264, 8.014, -8.175], [-2.523, 7.111, -8.178], [-3.788, 7.957, -8.184], [-1.266, 7.989, -8.169], [5.021, 3.543, -8.159], [-0.003, 2.672, -6.947], [-1.258, 5.347, -6.927], [2.523, 6.234, -6.933], [2.511, 2.666, -6.937], [3.775, 5.341, -6.935], [1.253, 1.777, -6.936], [0.004, 6.23, -6.921], [1.264, 5.344, -6.923], [-2.52, 6.226, -6.918], [-3.778, 5.342, -6.91], [-1.268, 8.898, -6.92], [-0.011, 9.788, -6.896], [-1.258, 4.45, -5.67], [-0.001, 3.564, -5.677], [-2.514, 3.561, -5.668], [2.515, 3.563, -5.675], [1.26, 8.008, -5.659], [1.257, 0.887, -5.668], [3.773, 4.448, -5.672], [-2.519, 7.119, -5.661], [1.261, 4.448, -5.671], [-0.003, 7.125, -5.662], [-1.266, 8.012, -5.661], [-0.004, 10.684, -5.656], [2.517, 6.23, -4.408], [-0.002, 2.671, -4.412], [2.514, 2.673, -4.41], [-1.256, 5.34, -4.407], [-3.778, 5.342, -4.403], [-2.517, 6.231, -4.404], [1.258, 1.779, -4.41], [-1.261, 1.778, -4.411], [0.004, 6.231, -4.406], [1.259, 5.335, -4.409], [-1.263, 8.902, -4.402], [-0.003, 9.795, -4.402], [-2.518, 7.121, -3.147], [1.259, 8.011, -3.147], [2.518, 3.561, -3.147], [-3.777, 8.011, -3.147], [0.0, 3.561, -3.147], [3.777, 4.451, -3.147], [0.0, 7.121, -3.147], [-1.259, 4.451, -3.147], [0.0, 0.0, -3.147], [-1.259, 8.011, -3.147], [-2.518, 3.561, -3.147], [1.259, 4.451, -3.147], [-1.259, 8.902, -1.888], [-2.518, 6.231, -1.888], [3.777, 5.341, -1.888], [2.518, 2.67, -1.888], [1.259, 5.341, -1.888], [0.0, 2.67, -1.888], [-3.777, 5.341, -1.888], [0.0, 6.231, -1.888], [1.259, 1.78, -1.888], [0.0, 9.792, -1.888], [-1.259, 5.341, -1.888], [2.518, 6.231, -1.888], [0.0, 0.0, -0.629], [-1.259, 8.011, -0.629], [0.0, 3.561, -0.629], [3.777, 4.451, -0.629], [-2.518, 3.561, -0.629], [1.259, 4.451, -0.629], [-2.518, 7.121, -0.629], [1.259, 8.011, -0.629], [2.518, 3.561, -0.629], [1.259, 0.89, -0.629], [0.0, 7.121, -0.629], [-1.259, 4.451, -0.629], [1.259, 1.78, 0.629], [0.0, 9.792, 0.629], [1.259, 5.341, 0.629], [0.0, 2.67, 0.629], [-1.259, 5.341, 0.629], [2.518, 6.231, 0.629], [-1.259, 8.902, 0.629], [-2.518, 6.231, 0.629], [-1.259, 1.78, 0.629], [2.518, 2.67, 0.629], [-3.777, 5.341, 0.629], [0.0, 6.231, 0.629], [2.518, 3.561, 1.888], [1.259, 0.89, 1.888], [-2.518, 3.561, 1.888], [1.259, 4.451, 1.888], [0.0, 7.121, 1.888], [-1.259, 4.451, 1.888], [0.0, 0.0, 1.888], [-1.259, 8.011, 1.888], [0.0, 3.561, 1.888], [3.777, 4.451, 1.888], [-2.518, 7.121, 1.888], [1.259, 8.011, 1.888], [-1.259, 1.78, 3.147], [2.518, 2.67, 3.147], [-1.259, 5.341, 3.147], [2.518, 6.231, 3.147], [-3.777, 5.341, 3.147], [0.0, 6.231, 3.147], [1.259, 1.78, 3.147], [0.0, 9.792, 3.147], [1.259, 5.341, 3.147], [0.0, 2.67, 3.147], [-1.259, 8.902, 3.147], [-2.518, 6.231, 3.147], [2.515, 3.563, 4.402], [-1.262, 8.01, 4.397], [1.253, 4.452, 4.407], [-2.52, 7.122, 4.4], [-3.781, 8.009, 4.396], [-0.002, -0.001, 4.404], [-0.006, 7.121, 4.407], [-0.005, 3.56, 4.402], [2.51, 7.12, 4.414], [-1.264, 4.445, 4.408], [3.773, 4.45, 4.414], [1.253, 8.009, 4.416], [-1.262, 8.904, 5.643], [2.514, 2.671, 5.651], [1.257, 5.348, 5.664], [1.254, 1.782, 5.642], [-0.003, 2.672, 5.66], [0.001, 6.231, 5.665], [-0.006, 9.79, 5.661], [-1.26, 5.338, 5.68], [2.514, 6.232, 5.676], [-2.513, 6.228, 5.664], [-1.26, 1.789, 5.685], [-3.775, 5.346, 5.686], [-3.782, 7.987, 6.876], [1.244, 4.435, 6.915], [-1.255, 8.014, 6.909], [2.506, 3.578, 6.92], [-0.006, 3.56, 6.927], [0.007, 7.148, 6.941], [-0.002, 0.011, 6.921], [-1.267, 4.43, 6.958], [-2.514, 7.139, 6.92], [2.505, 7.127, 6.957], [3.773, 4.447, 6.964], [1.261, 8.012, 6.966], [-1.256, 8.98, 8.053], [2.495, 2.604, 8.084], [1.26, 1.745, 8.097], [0.001, 6.204, 8.108], [1.238, 5.359, 8.125], [0.033, 2.615, 8.132], [-2.5, 6.23, 8.133], [0.002, 9.812, 8.167], [2.486, 6.187, 8.171], [-1.256, 5.411, 8.191], [-1.27, 1.812, 8.25], [-3.763, 5.388, 8.252], [1.361, 3.519, 9.628], [1.318, 8.455, 9.782], [-1.36, 3.548, 9.928], [0.926, 0.476, 10.02], [-1.065, 8.798, 10.126], [0.831, 6.068, 10.307], [-1.868, 6.222, 10.24], [3.504, 4.568, 10.522], [1.477, 8.547, 12.034], [1.448, 3.052, 12.109], [-0.705, 4.81, 12.411], [4.352, 3.116, 12.583], [-1.567, 7.456, 12.846], [3.365, 5.746, 12.908], [0.817, 0.593, 14.471], [0.746, 5.93, 14.405], [0.244, 8.594, 14.706], [0.218, 3.267, 14.66], [2.928, 2.967, 14.984], [-2.155, 4.752, 14.998], [-1.53, 7.311, 16.508], [3.539, 5.559, 16.543], [1.276, 7.142, 16.919], [1.322, 1.887, 16.912], [0.443, 9.849, 17.331], [0.524, 4.469, 17.216]]}}], "notes_on_the_results": {"notes": ["the search could add or remove atoms at the chemical potentials given, as if from a reservoir, and the interface energy includes what that gained; had the two crystals been their only source, with pure elements left over, the same cells would give 3.40 J/m², or less if those elements reacted in turn"]}, "run_times": ["structure search with the learned potential PET-MAD, 2 runs (183 to 218 atoms): 1,378 to 1,386 s each on 16 vCPUs (AMD EPYC).", "r²SCAN relaxation in our DFT code, 2 runs (183 to 218 atoms): 429 to 671 s each on 16 vCPUs (AMD EPYC).", "r²SCAN single point in our DFT code (183 atoms): 434 s on 16 vCPUs (AMD EPYC).", "r²SCAN single point in our DFT code (218 atoms): 139 s on 16 vCPUs (AMD EPYC)."]}